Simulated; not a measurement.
{"material": "amorphous SiO₂/largely crystalline HfO₂ with an oxide layer of In", "family": "dipole layers between amorphous silica and largely crystalline hafnia", "design": {"dopant": "In", "codopant": null, "share": 50}, "added_cations_1e14_per_cm2": {"In": 7.26}, "method": "Learned potentials made this structure. NEP89 quenched the two films, and PET-MAD relaxed them, and then, with every mass set to 25 u, melted the middle of the stack at 5000 K, held it at 3200 K for 4.5 ps, cooled it to 1400 K in 9 ps and then to 100 K, and relaxed it. r²SCAN at 500 eV (PAW, Γ point, dipole correction) then relaxed it for up to 12 steps, towards 0.12 eV/Å. Atoms tagged 0 stayed where the potentials put them, and those tagged 2 moved as one body. The undoped stacks' and crystalline oxides' values were calculated beforehand in the DFT code, with the same PAW files. A threshold shift is the vacuum step of a blank, which is the same stack with a layer of HfO₂, less this stack's.", "check_against_measurements": "This method missed its check: for six elements, differences between mean shifts were 0.32 V off, where 0.25 was allowed and predicting no change gives 0.44. That supports a large change's direction, and not its size. The other quantities are unchecked. No measured shift was compared for In.", "limits": "There is no silicon channel, gate metal or fixed charge, and the layer was put at the interface by hand. The potentials have no explicit long-range electrostatics. PET-MAD's energies favour large dipoles more than r²SCAN's do, so it probably exaggerates differences between layers. The slab's free faces can set its gap. The melt's height is fixed by an assumed volume for each oxide, which the added thickness mostly repeats.", "note": "This is one small glass. Its step scatters from glass to glass by 0.6 to 1.2 V, depending on the layer, so only the mean of many is a prediction. A state's shares are as the DFT code divides it among the atoms, and another division would give other shares.", "zero_of_the_shifts": "The blank only adds HfO₂ to HfO₂, which should shift nothing, yet its vacuum step lies 0.26 ± 0.05 V from that of the stack with no layer, for an unknown cause. So the zero of these shifts is unsure by about that much, and those from the blank were mostly more negative than the measured ones. This layer's mean shift is negative from the blank and positive from the stack with no layer, so the calculation doesn't show which way it moves a threshold.", "threshold_shift_of_all_cells_V": {"mean": -0.026, "standard_error": 0.066, "cells": 124, "mean_from_the_stack_with_no_layer": 0.25}, "r2SCAN": {"vacuum_step_hafnia_less_silica_eV": -1.539, "slab_gap_eV": 2.825, "highest_filled_state_shares": {"O": 0.95, "Si": 0.02, "Hf": 0.02, "In": 0.02}, "lowest_empty_state_shares": {"O": 0.57, "Si": 0.01, "Hf": 0.06, "In": 0.36}, "threshold_shift_V": -0.384, "largest_force_left_eV_per_angstrom": 0.427, "dopants": {"In": {"effective_coordination_number": 5.02, "oxygen_bond_angstrom": 2.129, "share_of_its_oxygens_on_Si": 0.16, "share_of_its_oxygens_on_Hf": 0.9}}, "Si_O_Si_bridges": 44, "oxygens_on_one_Si": 8, "O_O_bonds": 0}, "structure_from_the_learned_potentials": {"cell_angstrom": [10.5, 10.5, 29.0], "elements": "O O O O O Si O Si O O O O Si O Si O Si O Si O O O O Si O Si Si Si O Si O O O Si O Si Si O Si Si O O Si O O Si O Si O O O O O O O Si Si O O O O Si O O O O O O Si O O Si O O O O Hf O Hf Hf Hf Hf O O O O O O O Hf O O O O O O Hf O Hf Hf O O O O O O Hf O O O O Hf O Hf O O O Hf O Hf O O O O Hf O O O O O Hf Hf Hf O O Hf Hf O O Hf O Hf Hf Hf O O In O In In O O O In O In O In O O O In O In", "tags": "11101000101010011001111111101001000111111101001000110011101000000100001011211122222121222121112122121111212211212121222222112212221211111211211211111111111111111111", "positions_angstrom": [[6.137, 10.078, 12.786], [2.507, 7.537, 9.772], [6.654, 6.808, 12.529], [7.817, 4.798, 8.014], [0.405, 5.948, 14.304], [1.522, 1.25, 6.264], [5.402, 3.393, 7.757], [4.64, 0.647, 6.395], [4.535, 10.073, 14.877], [2.52, 8.545, 5.443], [4.133, 4.482, 9.822], [1.077, 5.396, 6.744], [5.633, 0.746, 9.494], [9.558, 6.74, 7.975], [8.636, 4.002, 6.858], [9.278, 1.172, 9.27], [2.683, 7.457, 11.38], [3.071, 0.876, 6.149], [10.462, 2.067, 8.617], [6.387, 9.894, 10.06], [7.338, 8.1, 17.916], [7.725, 6.589, 10.046], [3.574, 2.406, 14.114], [0.222, 6.036, 12.676], [4.499, 0.908, 10.653], [6.036, 10.404, 14.369], [3.258, 10.441, 11.107], [1.106, 8.886, 6.161], [0.411, 4.585, 12.0], [4.436, 5.568, 5.762], [0.708, 10.421, 5.701], [0.627, 2.88, 9.875], [4.964, 9.688, 5.761], [10.241, 6.297, 6.556], [1.336, 2.779, 5.658], [7.145, 9.931, 11.523], [3.938, 4.552, 11.439], [6.766, 1.916, 9.641], [2.469, 2.32, 12.948], [8.219, 1.771, 10.371], [1.257, 7.232, 12.188], [9.825, 5.127, 9.76], [2.011, 4.146, 6.29], [8.087, 0.748, 11.605], [1.316, 8.785, 7.787], [4.153, 4.334, 8.242], [2.455, 0.85, 12.167], [5.995, 3.208, 6.233], [0.04, 7.7, 5.778], [4.352, 5.691, 7.383], [9.236, 6.506, 12.314], [8.79, 3.14, 11.018], [7.597, 3.036, 6.127], [9.241, 5.176, 5.889], [2.671, 10.11, 9.606], [10.196, 3.912, 10.718], [7.899, 7.087, 11.61], [9.753, 3.099, 7.599], [8.136, 8.687, 11.579], [5.626, 4.54, 5.368], [3.855, 8.33, 7.682], [4.02, 8.399, 6.052], [4.667, 7.1, 5.316], [5.421, 1.825, 5.629], [1.115, 1.322, 7.808], [3.337, 8.92, 11.802], [2.792, 3.655, 7.643], [5.012, 0.698, 7.979], [2.661, 8.774, 8.705], [3.067, 4.83, 5.248], [3.531, 6.133, 11.772], [8.626, 5.834, 8.944], [5.768, 0.156, 20.04], [1.564, 2.22, 16.21], [2.233, 1.954, 23.75], [0.416, 5.57, 17.812], [3.962, 9.346, 19.554], [5.675, 3.025, 19.829], [7.482, 8.351, 23.323], [2.231, 5.765, 22.228], [0.482, 8.352, 23.326], [0.482, 3.101, 23.326], [7.482, 6.878, 21.935], [9.191, 0.265, 20.106], [0.481, 9.603, 21.741], [2.3, 0.155, 20.116], [0.483, 1.63, 21.936], [5.733, 7.206, 23.75], [0.483, 4.353, 21.743], [7.542, 2.842, 15.776], [9.23, 9.645, 23.697], [4.457, 8.117, 17.774], [2.165, 5.461, 20.019], [4.12, 2.816, 17.702], [9.231, 1.954, 23.749], [7.403, 2.683, 17.81], [3.983, 8.351, 23.327], [7.481, 1.628, 21.935], [8.435, 9.532, 16.39], [5.731, 5.765, 22.228], [5.786, 5.499, 20.149], [4.172, 5.544, 18.178], [9.243, 3.705, 15.33], [9.116, 2.936, 19.916], [2.232, 7.204, 23.752], [9.56, 7.852, 16.592], [5.731, 0.516, 22.225], [9.232, 7.204, 23.751], [2.231, 7.942, 16.134], [2.124, 8.262, 19.152], [3.98, 4.351, 21.744], [0.563, 9.485, 19.67], [7.481, 9.602, 21.74], [5.829, 6.739, 18.52], [3.98, 9.601, 21.742], [10.429, 3.143, 17.885], [2.229, 9.646, 23.7], [2.231, 0.516, 22.226], [0.482, 6.879, 21.936], [9.232, 0.516, 22.224], [5.732, 1.955, 23.75], [5.731, 4.397, 23.702], [6.96, 9.293, 15.185], [9.25, 5.482, 20.065], [7.482, 3.1, 23.326], [3.982, 1.629, 21.937], [2.399, 4.892, 16.195], [3.982, 6.878, 21.939], [7.48, 4.352, 21.742], [2.229, 4.396, 23.703], [7.426, 4.085, 19.654], [9.232, 5.765, 22.227], [7.481, 9.318, 19.652], [10.093, 9.683, 14.889], [7.398, 5.424, 18.101], [4.141, 8.394, 15.83], [3.916, 4.118, 19.586], [9.231, 4.394, 23.699], [9.006, 1.129, 16.237], [9.214, 1.531, 18.437], [5.732, 9.646, 23.699], [0.429, 4.234, 19.608], [0.566, 4.056, 16.181], [3.982, 3.1, 23.327], [0.95, 2.413, 13.567], [2.774, 3.492, 11.849], [0.242, 1.12, 14.943], [4.847, 6.832, 15.056], [3.924, 3.546, 15.744], [5.751, 5.54, 13.765], [0.411, 0.308, 18.138], [5.235, 4.244, 12.306], [6.581, 1.354, 14.854], [9.097, 6.689, 18.251], [2.155, 3.004, 19.508], [2.291, 1.472, 18.086], [5.726, 8.161, 19.96], [5.639, 1.471, 18.396], [6.006, 4.1, 15.345], [7.624, 0.102, 18.049], [9.398, 8.323, 19.542], [0.478, 7.837, 15.088], [3.966, 0.165, 18.013], [2.348, 6.536, 17.868]]}, "structure_after_r2SCAN": {"cell_angstrom": [10.5, 10.5, 29.0], "elements": "O O O O O Si O Si O O O O Si O Si O Si O Si O O O O Si O Si Si Si O Si O O O Si O Si Si O Si Si O O Si O O Si O Si O O O O O O O Si Si O O O O Si O O O O O O Si O O Si O O O O Hf O Hf Hf Hf Hf O O O O O O O Hf O O O O O O Hf O Hf Hf O O O O O O Hf O O O O Hf O Hf O O O Hf O Hf O O O O Hf O O O O O Hf Hf Hf O O Hf Hf O O Hf O Hf Hf Hf O O In O In In O O O In O In O In O O O In O In", "tags": "11101000101010011001111111101001000111111101001000110011101000000100001011211122222121222121112122121111212211212121222222112212221211111211211211111111111111111111", "positions_angstrom": [[6.196, 9.855, 12.497], [2.497, 7.539, 9.777], [6.815, 6.871, 12.61], [7.817, 4.798, 8.014], [0.576, 5.618, 14.19], [1.522, 1.25, 6.264], [5.402, 3.393, 7.757], [4.64, 0.647, 6.395], [4.594, 9.762, 14.536], [2.52, 8.545, 5.443], [4.194, 4.535, 9.812], [1.077, 5.396, 6.744], [5.697, 0.71, 9.452], [9.558, 6.74, 7.975], [8.636, 4.002, 6.858], [9.27, 1.171, 9.239], [2.721, 7.45, 11.373], [3.071, 0.876, 6.149], [10.462, 2.067, 8.617], [6.558, 9.866, 9.863], [7.554, 7.556, 17.331], [7.716, 6.516, 10.075], [3.922, 2.219, 13.902], [0.318, 5.873, 12.613], [4.6, 0.785, 10.657], [6.094, 10.131, 14.077], [3.289, 10.419, 11.077], [1.106, 8.886, 6.161], [0.554, 4.484, 11.872], [4.436, 5.568, 5.762], [0.708, 10.421, 5.701], [0.662, 2.844, 9.852], [4.964, 9.688, 5.761], [10.241, 6.297, 6.556], [1.336, 2.779, 5.658], [7.298, 9.827, 11.328], [4.091, 4.627, 11.429], [6.769, 1.928, 9.662], [2.708, 2.322, 12.879], [8.232, 1.762, 10.355], [1.329, 7.153, 12.232], [9.832, 5.102, 9.728], [2.011, 4.146, 6.29], [8.166, 0.68, 11.546], [1.316, 8.785, 7.787], [4.153, 4.334, 8.242], [2.45, 0.88, 12.076], [5.995, 3.208, 6.233], [0.04, 7.7, 5.778], [4.352, 5.691, 7.383], [9.337, 6.376, 12.274], [8.83, 3.11, 11.024], [7.597, 3.036, 6.127], [9.241, 5.176, 5.889], [2.685, 10.115, 9.588], [10.222, 3.878, 10.654], [8.018, 7.039, 11.603], [9.753, 3.099, 7.599], [8.332, 8.618, 11.424], [5.626, 4.54, 5.368], [3.855, 8.33, 7.682], [4.02, 8.399, 6.052], [4.667, 7.1, 5.316], [5.421, 1.825, 5.629], [1.115, 1.322, 7.808], [3.324, 8.922, 11.796], [2.792, 3.655, 7.643], [5.012, 0.698, 7.979], [2.661, 8.774, 8.705], [3.067, 4.83, 5.248], [3.641, 6.185, 11.767], [8.626, 5.834, 8.944], [6.023, -0.48, 19.534], [1.902, 1.554, 15.828], [2.552, 1.335, 23.216], [0.725, 5.046, 17.34], [4.235, 8.612, 19.126], [6.032, 2.38, 19.347], [7.801, 7.733, 22.789], [2.55, 5.146, 21.694], [0.801, 7.734, 22.792], [0.802, 2.482, 22.791], [7.802, 6.26, 21.401], [9.506, -0.315, 19.586], [0.8, 8.984, 21.207], [2.645, -0.435, 19.528], [0.802, 1.011, 21.402], [6.052, 6.588, 23.215], [0.802, 3.734, 21.209], [7.841, 2.468, 15.403], [9.549, 9.027, 23.163], [4.415, 7.198, 17.651], [2.572, 4.853, 19.463], [4.418, 1.968, 17.3], [9.55, 1.335, 23.215], [7.746, 2.136, 17.4], [4.302, 7.732, 22.792], [7.8, 1.01, 21.401], [8.654, 9.091, 15.861], [6.05, 5.146, 21.693], [6.107, 4.904, 19.567], [4.613, 4.6, 17.502], [9.479, 3.361, 14.917], [9.482, 2.357, 19.423], [2.551, 6.586, 23.218], [9.877, 7.512, 16.187], [6.05, -0.103, 21.691], [9.551, 6.586, 23.217], [2.674, 7.576, 15.715], [2.276, 7.631, 18.758], [4.299, 3.732, 21.21], [0.786, 8.868, 19.146], [7.8, 8.983, 21.206], [6.13, 6.066, 17.852], [4.299, 8.982, 21.208], [10.719, 2.612, 17.325], [2.548, 9.028, 23.166], [2.55, -0.103, 21.692], [0.801, 6.261, 21.402], [9.551, -0.102, 21.69], [6.051, 1.337, 23.216], [6.05, 3.778, 23.168], [6.998, 8.978, 14.867], [9.55, 4.893, 19.543], [7.801, 2.482, 22.792], [4.301, 1.01, 21.402], [2.677, 4.448, 15.728], [4.301, 6.259, 21.405], [7.799, 3.733, 21.208], [2.548, 3.777, 23.168], [7.768, 3.507, 19.127], [9.551, 5.147, 21.693], [7.748, 8.676, 19.126], [10.345, 9.279, 14.359], [7.782, 4.817, 17.526], [4.522, 8.235, 15.804], [4.255, 3.404, 19.092], [9.55, 3.776, 23.165], [9.254, 0.666, 15.733], [9.561, 0.986, 17.937], [6.051, 9.028, 23.165], [0.746, 3.655, 19.044], [0.91, 3.504, 15.566], [4.301, 2.482, 22.793], [1.225, 2.502, 13.635], [2.957, 3.538, 11.837], [0.56, 0.661, 14.532], [5.552, 6.539, 15.5], [4.368, 3.233, 15.61], [6.094, 5.456, 13.826], [0.682, -0.312, 17.592], [5.42, 4.358, 12.252], [6.681, 1.038, 14.605], [9.426, 6.123, 17.688], [2.439, 2.39, 18.973], [2.632, 0.754, 17.617], [6.08, 7.513, 19.401], [6.03, 0.798, 17.898], [6.364, 3.784, 15.108], [7.93, -0.443, 17.566], [9.622, 7.706, 19.06], [0.899, 7.568, 14.792], [4.407, -0.784, 17.367], [2.704, 5.896, 17.419]]}, "run_times": ["melt and quench of 2 cells with the learned potential PET-MAD, 64 runs (164 atoms): 2,241 to 4,167 s each on 4 vCPUs (AMD EPYC, Intel Xeon).", "r²SCAN relaxation, 127 runs (164 atoms): 98 to 1,196 s each on 16 vCPUs (AMD EPYC, Intel Xeon).", "HSE06 single point, 4 runs (164 atoms): 420 to 508 s each on 16 vCPUs (AMD EPYC)."]}